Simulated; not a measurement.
{"formula": "SrPd2Si2", "space_group": "P4/nmm", "property": "electric field gradients and quadrupole couplings", "method": {"name": "r²SCAN", "program": "our DFT code", "known_error": "In our tests on 74 crystals, 83 quadrupole couplings of various elements lay typically 10% from the measured ones, and within 25% four times in five, though small ones can be far off."}, "notes": ["The gradients are for atoms at rest. Vzz is the tensor's principal value of largest size. A coupling is the size of eQVzz/h, for the isotope's tabulated quadrupole moment Q (Stone, IAEA, INDC(NDS)-0833, 2021). A site's number counts its element's sites in the structure's order."], "caution": "Some of these results are doubtful; see the notes after them.", "structure": {"origin_choice": 2, "cell": {"a": 4.28, "c": 10.114}, "sites": [["Sr", "2c", 0.25, 0.25, 0.2542], ["Pd", "2a", 0.75, 0.25, 0], ["Pd", "2c", 0.25, 0.25, 0.6231], ["Si", "2b", 0.75, 0.25, 0.5], ["Si", "2c", 0.25, 0.25, 0.8774]], "relaxed_in": "r²SCAN", "starting_structure": "a calculated one from the Open Quantum Materials Database"}, "values": {"sites": {"Sr": {"Vzz_1e21_V_per_m2": 1.4, "asymmetry": 0.0, "isotope": "87Sr", "quadrupole_coupling_size_MHz": 10.3, "highest_NQR_line_MHz": 1.72}, "Pd1": {"Vzz_1e21_V_per_m2": 4.2, "asymmetry": 0.0, "Vzz_axis": "along c", "isotope": "105Pd", "quadrupole_coupling_size_MHz": 67.0, "highest_NQR_line_MHz": 20.1}, "Pd2": {"Vzz_1e21_V_per_m2": -1.37, "asymmetry": 0.0, "Vzz_axis": "along c (towards a neighbouring Si)", "isotope": "105Pd", "quadrupole_coupling_size_MHz": 21.8, "highest_NQR_line_MHz": 6.55}, "Si1": {"Vzz_1e21_V_per_m2": -4.08, "asymmetry": 0.0}, "Si2": {"Vzz_1e21_V_per_m2": null}}}, "ground_state": {"method": "r²SCAN", "program": "our DFT code", "energy_above_hull_meV_per_atom": 30, "magnetic_order": "none"}, "notes_on_the_results": {"notes": ["In 10²¹ V/m², Vzz comes out as +0.13 (asymmetry 0.00) at Si2. That isn't given as a value, since it changes much with the k-points.", "At Pd2, a coarser mesh of k-points changes the gradient by 16%.", "By Löwdin's projections, Pd1's d orbitals hold 9.25 electrons, and dxy + dx²−y² − (dxz + dyz)/2 − dz² is −0.05, with z along the axis of Vzz; Pd2's d orbitals hold 9.23 electrons, and dxy + dx²−y² − (dxz + dyz)/2 − dz² is −0.08, with z along the axis of Vzz. These counts move charge from anions to cations, so they compare only between sites with like neighbours, and to about 0.03 electron. A positive imbalance makes Vzz more positive, but uneven p orbitals, which aren't counted, often outweigh it.", "The gradient at Pd1 and Pd2 is what is left of large parts that cancel. In our repeats of gradients over 0.3 × 10²¹ V/m² that passed our other checks, our DFT code's and VASP's sizes differed by over a quarter at 3 of 36 sites of Pd and 12 of 55 of Pt.", "At Sr and Si1, a coarser mesh of k-points may change the gradient by up to a quarter, or by 0.04 × 10²¹ V/m² where it is small.", "The remaining notes are on the crystal's structure and ground state.", "The crystal lies 30 meV per atom above another structure of this formula, one from the Materials Project in space group I4/mmm."]}, "run_times": {"this_property": ["Our DFT code, r²SCAN single point with electric field gradients (10 atoms, 2,250 k-points): 12 s on 16 vCPUs (AMD EPYC).", "Our DFT code, r²SCAN single point with electric field gradients (10 atoms, 968 k-points): 19 s on 4 vCPUs (AMD EPYC).", "Our DFT code, r²SCAN single point (10 atoms, 486 k-points): 21 s on 4 vCPUs (Intel Xeon).", "Together these used 5.9 vCPU-minutes."]}}